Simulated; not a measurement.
{"formula": "Na2PuO4", "space_group": "Pbam", "property": "refractive index and optical absorption", "method": {"name": "r²SCAN by independent particles, moved to HSE06's gap, without excitons, local fields, phonons or spin–orbit coupling", "program": "dft", "known_error": "We have no test on magnets, and in our tests on 54 other crystals with direct gaps over 1.2 eV, it missed the refractive index measured below the gap by 3% on average."}, "notes": ["Spin–orbit coupling, which is left out, splits a partly filled f shell, and may change the gap and this spectrum markedly.", "The onsets share the error of HSE06's gap. We have no test on such magnets, and in our tests on four magnetic dioxides of actinides HSE06 missed the measured gap by 0.3 eV on average.", "Coordinates of k are in the reciprocal axes of the conventional cell.", "The remaining notes are on the crystal's structure and ground state.", "A partly filled 5f shell has several states in r²SCAN, and a calculation can end in one that is up to 0.1 eV per atom above the lowest, with another gap and another ranking of the magnetic orders.", "r²SCAN puts the filled 5f levels of plutonium too high and the empty ones too low, so the real gap may be much wider than r²SCAN's, as it was by 1.5 to 2 eV in our tests of three dioxides.", "r²SCAN can choose the wrong magnetic order, or give one to a crystal that really has none."], "caution": "Some of these results are doubtful; see the notes after them.", "structure": {"cell": {"a": 5.721, "b": 9.532, "c": 3.455}, "sites": [["Na", "4g", 0.0641, 0.3198, 0], ["Pu", "2b", 0, 0, 0.5], ["O", "4g", 0.2161, 0.0523, 0], ["O", "4h", 0.1356, 0.8208, 0.5]], "relaxed_in": "r²SCAN", "starting_structure": "a guess, made by putting other elements into another crystal's structure, and relaxing or resizing it with learned potentials"}, "values": {"refractive_index_at_long_wavelengths": 2.15, "electronic_permittivity": 4.63, "refractive_index_at_589_nm": 2.53, "refractive_index_at_589_nm_by_polarisation": {"along a": 1.89, "along b": 2.06, "along c": 3.37}, "birefringence_at_long_wavelengths": 0.714, "birefringence_at_589_nm": 1.488, "abbe_number": null, "onset_of_direct_absorption_at_1_per_μm_eV": 2.54, "onset_above_band_gap_eV": 0.0, "onset_of_direct_absorption_at_10_per_μm_eV": 2.54, "direct_absorption_at_589_nm_per_μm": 0, "efficiency_of_an_ideal_solar_cell_0.5_μm_thick_by_direct_absorption_percent": 11.3}, "ground_state": {"method": "r²SCAN", "program": "dft", "energy_above_hull_meV_per_atom": 0, "magnetic_order": "ferromagnetic", "kind_of_order_is_decided_in_this_method": false}, "notes_on_the_results": {"notes": ["Every transition is moved up by 1.69 eV, which makes the least direct gap 2.54 eV, as in HSE06. That is also its band gap.", "The transition across r²SCAN's least direct gap, at a point near k = (0.21, 0.04, 0.23), is weak: its Kane energy 2|p|²/m is 0.36 eV, as a mean over polarisations (0.00 along a, 0.00 along b and 1.1 along c). Several states lie at each end, and the Kane energy is summed over those at one end. No transition at that point up to 3.0 eV higher has a mean Kane energy of 1 eV. But absorption is strong just above that gap, so the transition across the least direct gap doesn't describe the edge.", "Some polarisation reaches 1 per μm at 2.54 eV, and at 3.27 eV all of them do, a spread of 0.73 eV. By axis, it is first reached at 3.27 eV along a, 3.02 eV along b and 2.54 eV along c. In between, the strongest absorption falls back to 0.96 per μm, at 3.21 eV.", "Up to 10 eV, the mean ε₂, smoothed by 0.1 eV, has 8 peaks, of which the lowest in energy and the most prominent are 10 at 2.6 eV, 3.9 at 7.7 eV, 3.9 at 8.6 eV and 4.0 at 9.6 eV.", "The mean index rises by 2.3518 from 656 to 486 nm, for an Abbe number of 0.7, which doesn't count, since the crystal absorbs at or near those wavelengths.", "Sunlight (AM1.5G) offers 5.8 mA/cm² above the band gap of 2.54 eV, of which a film 500 nm thick on a mirror, with no reflection at its front, absorbs 5.5. With only the radiative loss of a perfect absorber with that gap, a film's efficiency would be 11.3%. That is as uncertain as the absorption near the edge.", "The shift exceeds the gap that it corrects, so the strength of the absorption near the edge is uncertain. Where that absorption is strong, the index is uncertain too, even at long wavelengths. In a magnet one shift for all transitions is crude, and those within an ion's own shell, which colour many such crystals, are missing. With Pu, spin–orbit coupling could lower the edge by anything from almost nothing to about 1.2 eV, and no value from this spectrum is corrected for that. If p, d or f levels of Pu form a band edge, spin–orbit coupling mixes them, which can brighten a weak or forbidden transition, though not one that parity forbids, and can shrink the spread between polarisations. r²SCAN misplaces the f levels of Pu, so the transitions from or to them are unreliable.", "The remaining notes are on the crystal's structure and ground state.", "The ground state's moments on plutonium are the spins alone, without the orbital moments that spin–orbit coupling brings. The real moments on plutonium, and their order, may be quite different, or they may vanish.", "The magnetic order is undecided, since the lowest states are too close to rank with confidence."]}, "run_times": {"this_property": ["HSE06 single point with band energies, 2 runs (14 atoms, 54 k-points, bands at 9 k-points, spin-polarised): 2.2 to 6.6 min each on 16 vCPUs.", "PBEsol+U single point, 2 runs (14 atoms, 18 k-points, spin-polarised): 6 to 30 s each on 4 vCPUs (AMD EPYC).", "PBEsol+U search for the lowest filling of the orbitals (14 atoms, 18 k-points, spin-polarised, light settings): 2.3 min on 4 vCPUs (Intel Xeon).", "r²SCAN single point with independent-particle optics, 2 runs (14 atoms, 216 k-points, spin-polarised): 30 s (1 k-point for the optics, 43 empty bands) and 3.1 min (66 empty bands, k·p interpolation between the k-points) on 16 vCPUs.", "Together these used 3.5 vCPU-hours."]}}